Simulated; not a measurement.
{"formula": "VAsO4", "space_group": "P2_1/c", "property": "lattice thermal conductivity", "of": {"temperature_K": 300}, "method": {"name": "the phonons' Boltzmann equation with three-phonon, four-phonon and isotope scattering but none by spins, and wave-like tunnelling between branches, on forces from r²SCAN", "program": "The DFT code, phono3py 4.13 and FourPhonon 1.3, with our own scripts for the force constants", "known_error": "In our test of r²SCAN near 300 K on 7 crystals with such strongly damped phonons, it was typically a factor of 1.4 from the measured value, and mostly too low. None of those was a metal or a magnet, or held hydrogen."}, "notes": ["The crystal is taken as perfectly ordered, and any mixing of its elements on one kind of site, as in a solid solution, would usually lower the conductivity, and greatly if their masses differ widely.", "The conductivity is a mean over directions, for the perfect lattice as it is at 0 K, whether or not that survives to this temperature.", "The force constants were fitted to the forces in 70 randomly displaced supercells, with Born charges found by perturbation theory with PBEsol+U, on the crystal as relaxed in that, with a U of 2.4 eV on V.", "The forces are those of the ferromagnetic state that was calculated, at 0 K. Heat that the spins carry is left out, and so is their scattering of phonons. That scattering would lower the lattice's part, above all where the spins are disordered. In our test at 300 K, MnF₂, MnO and MnTe, and NiO and Fe₂O₃ with a U, came out at 0.7 to 1.4 times their measured conductivities, but Cr₂O₃ at 3.4 times.", "The strongest bonds set the cubic forces' share, which says little of a loosely held atom.", "The carriers' medians are weighted by the heat that each mode carries, and that of the free path needn't be the product of the other two. These medians follow whichever modes still carry the heat, so more scattering can raise them.", "Branches are counted from the lowest at each wavevector.", "The phonons' mesh has 245 wavevectors, and a listed mode's share of the heat is that of all its equivalent wavevectors together. The modes nearest Γ also stand for the longer waves that the mesh misses, so their shares, and those of the lowest frequencies, depend on the mesh. The four-phonon rates are sampled at random, so the lifetime and share of a mode that is scattered mostly that way can be far off.", "Tunnelling between branches is in the conductivity, and is left out of the shares of the heat and of the medians.", "An element's sites are numbered in the order in which the structure lists them.", "The heat capacity and the diffusivity too are the vibrations' alone.", "Wavevectors q are in the reciprocal axes of the conventional cell.", "The remaining notes are on the crystal's structure and ground state.", "r²SCAN can choose the wrong magnetic order, or give one to a crystal that really has none."], "caution": "Some of these results are doubtful; see the notes after them.", "values": {"conductivity_W_per_m_K": 1.6, "conductivity_by_axis_W_per_m_K": {"a": 1.9, "b": 1.7, "c": 1.1}, "principal_conductivities_W_per_m_K": [1.0, 1.7, 2.0], "isotopically_pure_conductivity_W_per_m_K": 1.6, "conductivity_in_100_nm_grains_W_per_m_K": 1.5, "conductivity_by_axis_within_one_100_nm_grain_W_per_m_K": {"a": 1.9, "b": 1.6, "c": 1.1}, "frequency_below_which_heat_is_carried_in_100_nm_grains_cm-1": {"50%": 115, "90%": 404}, "percent_of_heat_by_the_lowest_three_branches_in_100_nm_grains": 43, "lattice_thermal_diffusivity_mm2_per_s": 0.61, "isochoric_heat_capacity_MJ_per_m3_K": 2.57, "heat_carriers": {"median_free_path_nm": 1.5, "median_speed_km_per_s": 2.4, "median_lifetime_ps": 0.71, "percent_of_heat_capacity_that_carries_half_the_heat": 3.2}, "frequency_below_which_heat_is_carried_cm-1": {"50%": 103, "90%": 392}, "percent_of_heat_by_frequency_cm-1": {"0 to 100": 49, "100 to 200": 20, "200 to 300": 15, "300 to 400": 7, "400 to 500": 4, "500 to 600": 1, "over 600": 4}, "percent_of_heat_by_branch": {"1": 9, "2": 21, "3": 18, "4": 4, "5": 3, "6": 2, "7 to 72": 44}, "modes_that_carry_the_most_heat": [{"branch": 2, "at": "q = (0, 1/7, 0)", "equivalent_wavevectors": 2, "frequency_cm-1": 29, "speed_km_per_s": 3.7, "lifetime_ps": 21, "percent_of_heat": 7.0}, {"branch": 3, "at": "q = (1/7, 0, −1/5)", "equivalent_wavevectors": 2, "frequency_cm-1": 56, "speed_km_per_s": 6.2, "lifetime_ps": 3.1, "percent_of_heat": 3.1}, {"branch": 2, "at": "q = (1/7, 1/7, 0)", "equivalent_wavevectors": 4, "frequency_cm-1": 45, "speed_km_per_s": 3.9, "lifetime_ps": 4.5, "percent_of_heat": 2.8}, {"branch": 2, "at": "q = (1/7, 0, 0)", "equivalent_wavevectors": 2, "frequency_cm-1": 29, "speed_km_per_s": 3.5, "lifetime_ps": 9.1, "percent_of_heat": 2.5}, {"branch": 3, "at": "q = (1/7, 0, 0)", "equivalent_wavevectors": 2, "frequency_cm-1": 55, "speed_km_per_s": 6.6, "lifetime_ps": 2.5, "percent_of_heat": 2.5}, {"branch": 3, "at": "q = (0, 1/7, 0)", "equivalent_wavevectors": 2, "frequency_cm-1": 54, "speed_km_per_s": 6.1, "lifetime_ps": 1.5, "percent_of_heat": 1.3}, {"branch": 1, "at": "q = (2/7, 1/7, −1/5)", "equivalent_wavevectors": 4, "frequency_cm-1": 54, "speed_km_per_s": 3.4, "lifetime_ps": 2.9, "percent_of_heat": 1.1}, {"branch": 3, "at": "q = (1/7, 1/7, −1/5)", "equivalent_wavevectors": 4, "frequency_cm-1": 67, "speed_km_per_s": 5.3, "lifetime_ps": 0.86, "percent_of_heat": 1.0}], "heat_capacity_weighted_anharmonic_linewidth_percent_of_frequency": 6.3, "that_linewidth_without_four_phonon_scattering_percent": 3.8, "cubic_forces_at_classical_thermal_displacements_percent_of_harmonic": 16, "four_phonon_percent_of_heat_carrying_phonons_scattering": 34, "tunnelling_percent_of_conductivity": 41}, "structure": {"cell": {"a": 6.412, "b": 5.961, "c": 7.916, "beta": 113.13}, "sites": [["V", "4e", 0.1331, 0.1082, 0.2118], ["As", "4e", 0.294, 0.6013, 0.1441], ["O", "4e", 0.1134, 0.6705, 0.5701], ["O", "4e", 0.1459, 0.0534, 0.7441], ["O", "4e", 0.2879, 0.4871, 0.9496], ["O", "4e", 0.449, 0.1691, 0.2068]], "relaxed_in": "r²SCAN", "starting_structure": "a calculated one from the Materials Project"}, "ground_state": {"method": "r²SCAN", "program": "dft", "energy_above_hull_meV_per_atom": 164, "magnetic_order": "ferromagnetic"}, "notes_on_the_results": {"notes": ["The direction of the lowest principal value lies 7° from the normal to a and b.", "The conductivity would be 49% higher without four-phonon scattering, and 1% lower in the relaxation-time approximation.", "Our own correction for the longest sound waves, which phono3py's mesh samples poorly, gives 6% of the conductivity.", "The grains' walls are taken to scatter every phonon. The conductivity in grains includes 0.65 W/(m K) of tunnelling, which was calculated again with the walls' scattering added to the modes' widths. The values by axis within one grain include tunnelling.", "Tunnelling isn't calculated again for the mean values without four-phonon scattering and with one isotope of each element, but is held at 0.65 W/(m K).", "By the fitted force constants, the lowest optical mode at Γ is 70 cm⁻¹, moving the atoms mostly along b, with 55% of its kinetic energy on O (43% on O3), 28% on As and 17% on V; and the lowest mode of the waves that double the cell, at q = (0, 0, 1/2), is 42 cm⁻¹, moving the atoms mostly along b, with 40% of its kinetic energy on O (21% on O3), 35% on As and 25% on V. A mode can be low because its atoms are heavy, so these shares needn't show which atom is held most loosely.", "At 300 K its phonons are strongly damped. Heat then also shifts their frequencies, which is left out, and can change the value by a third or more.", "The widths and the four-phonon share may be too high, and the conductivity too low, since the crystal has stiff bonds, with phonons up to 965 cm⁻¹, and where such bonds swing, as in a molecular ion, this method can overstate four-phonon scattering.", "A separate calculation of its harmonic spectrum, by frozen waves, found no imaginary mode at its own wavevectors.", "The remaining notes are on the crystal's structure and ground state.", "Another structure of this formula, one built by analogy with a form of VPO₄, in space group Cmcm, lies 90 meV per atom below the crystal.", "Without a U, the gap in r²SCAN of a compound with moments on an open d shell can be several times too narrow."]}, "run_times": {"this_property": ["Drawing of randomly displaced supercells: 3 s on 4 vCPUs (AMD EPYC).", "r²SCAN single point, 74 runs (spin-polarised): from 16 s (72 atoms, 6 k-points) to 2.7 min (120 atoms, 4 k-points) on 16 vCPUs, summing to 65 min.", "PBEsol+U single point, 4 runs (24 atoms, spin-polarised): from 7 s (3×3×3 k-mesh, light settings) to 10 s (36 k-points) on 4 vCPUs (AMD EPYC), summing to 33 s.", "PBEsol+U single point (24 atoms, 150 k-points, spin-polarised): 10 s on 16 vCPUs (AMD EPYC).", "PBEsol+U search for the lowest filling of the orbitals, 2 runs (24 atoms, 12 k-points, spin-polarised, light settings): 7 to 49 s each on 4 vCPUs (AMD EPYC).", "PBEsol+U relaxation (24 atoms, 36 k-points, spin-polarised, 11 steps): 13 s on 16 vCPUs (AMD EPYC).", "PBEsol+U single point with band energies, 2 runs (24 atoms, 150 k-points, spin-polarised): 14 s (bands at 42 k-points) and 18 s (bands at 105 k-points) on 16 vCPUs (AMD EPYC).", "PBEsol+U DFPT permittivity and Born charges with their ground state (24 atoms, 100 k-points, further k-points of its own for the field's response, spin-polarised): 87 s on 16 vCPUs (AMD EPYC).", "phono3py and FourPhonon, phonon Boltzmann transport with three-phonon scattering and randomly sampled four-phonon processes, after a fit of force constants to given forces (24 atoms, 245 three-phonon q-points): 6.6 min on 16 vCPUs (AMD EPYC).", "Together these used 20 vCPU-hours."]}}